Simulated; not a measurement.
{"formula": "Cu3TaTe4", "space_group": "P-43m", "property": "point defect", "of": {"defect": "W on Ta's site"}, "method": {"name": "HSE06 supercell at one k-point, with the atoms held where r²SCAN+rVV10 left them after a search in PBEsol, and corrected for its size", "program": "VASP 6.6.1, with our DFT code for the band gap and the permittivities, and pydefect 0.10.1 for the correction", "known_error": "Twenty donors' levels were 0.13 eV from measured ones on average, but the eight deeper than 0.1 eV were 0.3 off and the worst 1.2."}, "notes": ["Charges from +1 to −3 were calculated, in a supercell of 48 atoms whose images lie 10.2 Å apart. There, at one mean-value k-point, away from Γ, VASP relaxed 18 defect structures with PBEsol, and then, with r²SCAN+rVV10, the best at each charge that the defect held. A relaxation stops, often at its first step in the second functional, once it is predicted to gain under 4 meV more in the first or 8 meV in the second, and that gain is counted. One that runs out of steps may have up to 50 meV left. The size correction (after Kumagai and Oba) uses a static permittivity of 9.2.", "Where W has a partly filled d or f shell, its levels are less sure, since its structures and spins come from semilocal functionals, and a hybrid too can misplace such a shell.", "Each charge's spin was chosen at a k-point that splits degenerate levels, and in PBEsol unless another came close there, so a higher one may be the true one. Only the nearest neighbours are listed, so longer bonds may be left out.", "The remaining notes are on the crystal's structure and ground state.", "r²SCAN+rVV10 puts Cu's and Ag's filled d levels too high, so such a compound's gap is typically 0.6 to 1.1 eV too narrow, and can close."], "caution": "Some of these results are doubtful; see the notes after them.", "values": {"host_band_gap_eV": 1.72, "stable_charges": [1, 0, -1], "transition_levels": [{"charges": "+1/0", "above_valence_band_eV": 1.03, "below_conduction_band_eV": 0.69}, {"charges": "0/-1", "above_valence_band_eV": 1.54, "below_conduction_band_eV": 0.18}]}, "structure": {"cell": {"a": 5.903}, "sites": [["Cu", "3c", 0, 0.5, 0.5], ["Ta", "1b", 0.5, 0.5, 0.5], ["Te", "4e", 0.2409, 0.2409, 0.2409]], "relaxed_in": "r²SCAN+rVV10", "starting_structure": "a calculated one from the Materials Project"}, "ground_state": {"method": "r²SCAN+rVV10", "program": "our DFT code", "energy_above_hull_meV_per_atom": 0, "magnetic_order": "none"}, "notes_on_the_results": {"notes": ["VASP then ran HSE06 on four of the defect's structures and on the perfect cell, with the atoms held. Those are the states that were stable in r²SCAN or might become so, with any other spin that lay lowest in PBEsol but that neither of the two could hold, and the hybrid hasn't tested any other charge. The valence-band top is the perfect cell's highest level, moved by r²SCAN's step from its k-point to the true top, and the gap of 1.7 eV is HSE06's by our DFT code. These values leave out spin–orbit coupling, which narrows the ground state's gap by 0.09 eV.", "As the Fermi level rises through the gap, the defect's charge goes from +1 to 0, then −1. (+1/0) lies 1.03 eV above the valence-band top and 0.69 eV below the conduction-band bottom. (0/−1) lies 1.54 eV above the valence-band top and 0.18 eV below the conduction-band bottom.", "Counting from the valence-band top, the study from r²SCAN+rVV10's energies, in the same gap, has (+1/0) at 1.10 eV; (0/−1) unsettled at 1.56 eV. That study's energy at a charge of 0 isn't plain r²SCAN's, whose self-interaction tends to spread a carrier. The trapped electron's energy is taken from its orbital, as calculated in the same structure without that carrier. Not all of that study's levels are settled.", "At a charge of +1, it has 4 Te at 2.60 Å and 6 Cu at 2.94 Å, where Ta had 4 Te at 2.65 Å and 6 Cu at 2.95 Å. At a charge of 0, with one unpaired electron and 77% of the atoms' spin on one W, it has 4 Te at 2.61 Å and 6 Cu at 2.95 Å, where Ta had 4 Te at 2.65 Å and 6 Cu at 2.95 Å. At a charge of −1, with two unpaired electrons and 77% of the atoms' spin on one W, it has 4 Te at 2.64 Å and 6 Cu at 2.94 to 2.97 Å, where Ta had 4 Te at 2.65 Å and 6 Cu at 2.95 Å.", "With self-interaction taken out, the study in r²SCAN traps an electron 0.62 eV from the conduction-band bottom, at a charge of 0. Methods can differ by half an eV or more on such a carrier, even on one structure."]}, "run_times": {"this_property": ["Our DFT code, r²SCAN single point, 2 runs (8 atoms): 6 s (54 k-points) and 14 s (256 k-points) on 4 vCPUs.", "Our DFT code, r²SCAN single point with band energies, 3 runs (8 atoms): from 7 s (5×5×5 k-mesh, bands at 4 k-points) to 19 s (54 k-points, bands at 29 k-points) on 4 vCPUs, summing to 38 s.", "Our DFT code, HSE06 single point with band energies (8 atoms, 5×5×5 k-mesh, bands at 6 k-points): 1.9 min on 16 vCPUs (Intel Xeon).", "Our DFT code, r²SCAN DFPT Γ-point phonons, permittivity and Born charges with their ground state (8 atoms, 5×5×5 k-mesh, further k-points of its own for the field's response): 22 s on 16 vCPUs (AMD EPYC).", "pydefect, finite-size charge corrections, 27 runs: 2 to 3 s each on 4 vCPUs, summing to 66 s.", "Its runs, timed or not, include those on the perfect crystal, and the semilocal search for the defect's structures."]}}